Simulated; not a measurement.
{"formula": "Ca5Pd2Ag", "space_group": "I4/mcm", "property": "optical response and colour of a metal", "method": {"name": "r²SCAN", "program": "dft", "known_error": "In our tests on 21 metals, its reflectance near 633 nm missed the measured one by 4 percentage points in the median, but by 19 to 28 in copper, TiN and AuAl₂, and in an earlier test by 38 in VN."}, "notes": ["The spectrum is that of independent particles, without local fields or spin–orbit coupling. The free electrons' damping isn't calculated, but taken as 0.1 eV. The transitions between bands are smeared by 0.1 eV, and their lifetimes, which would smooth peaks and dips, are left out.", "A reflectance is a flat surface's at normal incidence, and the colour is that of its mirror reflection in daylight. They and ε are means over polarisations. The film is free-standing and has that mean ε, and the sunlight is AM1.5G. The sphere is far smaller than the wavelength, and a value for a range is a mean over photon energy.", "The lowest plasmon is taken as the first energy at which ε₁ rises through zero with an ε₂ under 2, or under 5 if that zero is sharp. The strongest peak of energy loss can lie far higher. Over 8 eV ε₁ often grazes zero, so the plasmon can be many eV wide, and another zero could have counted. Its energy hasn't been tested against measurement."], "structure": {"cell": {"a": 7.793, "c": 14.471}, "sites": [["Ca", "4c", 0, 0, 0], ["Ca", "16l", 0.1676, 0.6676, 0.1374], ["Pd", "8h", 0.3728, 0.8728, 0], ["Ag", "4a", 0, 0, 0.25]], "relaxed_in": "r²SCAN", "starting_structure": "a calculated one from the Alexandria database"}, "values": {"unscreened_plasma_energy_of_free_electrons_eV": 2.88, "polarisation_of_plasmon_and_onset": "none, as they are those of the mean ε", "lowest_plasmon_eV": 9.28, "interband_onset_eV": null, "reflectance_percent": {"450 nm": 51, "550 nm": 62, "633 nm": 68, "650 nm": 68}, "permittivity_at_633_nm": {"ε1": -9.8, "ε2": 9.7}, "interband_ε2": {"0.5 eV": 76, "0.75 eV": 46, "1 eV": 29, "1.25 eV": 19, "1.5 eV": 18, "2 eV": 8.9, "3 eV": 4.6, "5 eV": 3.6}, "plasmonic_quality_−ε1/ε2_at_633_nm": 1.0, "colour_CIELAB": {"L*": 83, "a*": 1, "b*": 11, "C*": 11}, "sunlight_absorbed_by_an_opaque_piece_percent": 35, "daylight_through_a_10_nm_film_percent": 46, "width_of_hyperbolic_range_eV": 0.0, "absorption_of_a_small_sphere_in_water_um2_per_um3": {"400 to 700 nm": 41, "700 to 1350 nm": 6.3}, "mean_interband_ε2_from_800_to_2500_nm": 33}, "ground_state": {"method": "r²SCAN", "program": "dft", "energy_above_hull_meV_per_atom": 0, "magnetic_order": "none"}, "notes_on_the_results": {"notes": ["The mean ε₁ first rises through zero at 4.82 eV, but with an ε₂ of 2.9 that is too damped to count as a plasmon. With such a loss a zero counts only if its width is under a fifth of its energy, and this one's width is 2.07 eV. The lowest zero that is sharp, or has little loss, is the plasmon at 9.28 eV.", "Up to 8 eV, the mean ε₂ of the transitions between bands has a local peak of 3.8 at 5.1 eV. It is already over 1 at 0.3 eV, the lowest energy that is looked at, so no onset is given. A clear window, in which it stays under 1 just above the plasmon, is looked for only where the plasmon lies under 5 eV.", "Between 0.5 and 5 eV, a small sphere of it in water absorbs with its most prominent peak at 4.30 eV, where its cross-section for each volume is 94 μm² per μm³ and ε is −1.8 + 3.1i for the polarisation that absorbs most. The sphere's plasmon needs ε₁ near −3.5 and a small ε₂.", "From 3.94 eV to 4.38 eV, ε₁ is negative for one polarisation and positive for another, and that is the widest of several such stretches. But to count as hyperbolic it has to be larger in size than ε₂ in both, and no such range is 0.05 eV wide. Within that stretch it comes nearest at 4.28 eV, where ε is −1.9 + 3.3i across c and 0.53 + 4.2i along c."]}, "run_times": {"this_property": ["r²SCAN single point with independent-particle optics (16 atoms, 147 k-points, 296 bands, k·p interpolation between the k-points): 4.1 min on 4 vCPUs (AMD EPYC)."]}}